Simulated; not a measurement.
{"formula": "LaRhIn", "space_group": "P-62m", "property": "orbital make-up of the electronic states", "method": {"name": "r²SCAN, with Löwdin's projections of the states", "program": "our DFT code", "known_error": "In our tests on 61 crystals, our DFT code and VASP agreed within 0.05 eV on a centre and 1 point on a share nine times in ten, but another choice of orbitals often changes a share by 10 to 60% of itself, and typically moves a centre by 0.1 eV, or by 0.3 for an early metal's d and 0.7 for a metal's p."}, "notes": ["Our DFT code projects the states on free atoms' orbitals, made orthogonal by Löwdin's method, and our own script averages over energy, so counts and shares are approximate.", "A shell's centre is the mean energy of the middle 80% of its filled states, over all its element's atoms, and its marks are the means around their 10% and 90% points. Its count includes its share of the bonds, so a formally empty shell has one too.", "Energies are from the Fermi level, and states are counted down to −12 eV, or −17 for La 5d, In 5s and In 5p. A shell may have gaps between its marks, so its centre is a mean and needn't be a level. Weight in a distant band can pull a mark far out, and the centre too.", "Densities of states are of both spins, and are converged to about 5%, except beside narrow peaks and in dips. Those at the Fermi level are averaged over about 0.1 eV, so beside a steep edge they take in its tail.", "The rest of the states lies in shells that aren't named, such as most elements' outer s, or in no orbital, as between the atoms. Most metals' empty p shells aren't projected on, so their neighbours' counts and shares take in part of that weight.", "The d shell of La is wide enough to take in part of the neighbours' states, so its weight in the filled states and at the Fermi level can be too high.", "The f shell of La is empty in the free atom, so its count is mixed in from other states, and its weight in the filled states and at the Fermi level depends much on the projection.", "These states are calculated without spin–orbit coupling, which would split In 5p.", "The remaining notes are on the crystal's structure and ground state.", "A real form can lie above another if it is made at high pressure or temperature. DFT can also misrank two forms, as r²SCAN puts rutile above anatase, and hcp Co above bcc."], "caution": "The crystal's structure or ground state is in some doubt; see the notes after the results.", "values": {"filled_shells": {"La 5d": {"electrons_per_atom": 2.1, "centre_eV": -2.25, "lower_mark_eV": -5.2, "upper_mark_eV": -0.3}, "La 4f": {"electrons_per_atom": 0.2, "centre_eV": -1.56, "lower_mark_eV": -3.1, "upper_mark_eV": -0.2}, "Rh 4d": {"electrons_per_atom": 8.4, "centre_eV": -2.1, "lower_mark_eV": -3.1, "upper_mark_eV": -1.2}, "In 5s": {"electrons_per_atom": 1.1, "centre_eV": -5.67, "lower_mark_eV": -7.4, "upper_mark_eV": -2.1}, "In 5p": {"electrons_per_atom": 1.9, "centre_eV": -2.35, "lower_mark_eV": -5.5, "upper_mark_eV": -0.3}}, "states_at_the_fermi_level_per_eV_per_atom": 0.77, "mean_states_per_eV_per_atom_in_ranges_from_the_fermi_level": {"−1.5 to 0 eV": 0.65, "−0.3 to 0 eV": 0.74, "0 to 0.3 eV": 0.66, "0 to 1.5 eV": 0.54}, "shares_at_the_fermi_level_percent": {"La 5d": 32, "In 5p": 31, "Rh 4d": 22, "La 4f": 5, "In 5s": 2, "the rest": 8}, "states_at_the_fermi_level_per_eV_per_atom_of_its_element": {"La 5d": 0.74, "La 4f": 0.1, "Rh 4d": 0.51, "In 5s": 0.044, "In 5p": 0.72}}, "structure": {"cell": {"a": 7.655, "c": 4.123}, "sites": [["La", "3f", 0.4144, 0, 0], ["Rh", "1a", 0, 0, 0], ["Rh", "2d", "1/3", "2/3", 0.5], ["In", "3g", 0.7556, 0, 0.5]], "relaxed_in": "r²SCAN", "starting_structure": "a calculated one from the Materials Project"}, "ground_state": {"method": "r²SCAN", "program": "our DFT code", "energy_above_hull_meV_per_atom": 14, "magnetic_order": "none"}, "notes_on_the_results": {"notes": ["Within 1.5 eV of the Fermi level the density of states, per eV and atom and averaged over about 0.1 eV, is highest (0.91) at the lower end of that range. Within 1.5 eV of the Fermi level it is lowest (0.30) at +1.25 eV.", "The remaining notes are on the crystal's structure and ground state.", "The crystal lies 14 meV per atom above another structure of this formula, one built by analogy with a form of LuRhIn, in space group Pnma."]}, "run_times": {"this_property": ["Our DFT code, r²SCAN single point with density of states (9 atoms, 324 k-points, 1,600-point k-mesh for the density of states): 23 s on 16 vCPUs (AMD EPYC)."]}}